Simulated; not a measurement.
{"formula": "Ba2SiTe4", "space_group": "P2_1/m", "property": "phonon spectrum", "method": {"name": "harmonic phonons by finite displacements in r²SCAN+rVV10", "program": "The DFT code for the forces and phonopy 4.13 for the interpolation, with our own scripts for the force constants and sums", "known_error": "In our tests of r²SCAN on insulators without moments, the highest optical frequency at Γ, without any longitudinal shift, was typically 1.3% from the measured one (91 crystals) and the entropy at 298 K 1.2% (62), with nine in ten within about 6 and 4%, but one soft polar mode was 30% too low."}, "notes": ["The force constants are from frozen waves at 8 distinct wavevectors, on a superlattice that is at least 14 Å across.", "The LO–TO splitting is from Born charges and ε∞ found by perturbation theory with r²SCAN.", "The optical frequencies at Γ are without the shift of the longitudinal modes.", "The sums over the modes are given whether or not the crystal survives to each temperature, and leave out anharmonicity and thermal expansion.", "An instability between the calculated wavevectors could be missed, as could a weak one to a uniform strain.", "The Debye temperature is that of a Debye spectrum with the same mean frequency, and can lie far from the usual one, which rests on the sound waves.", "The dispersion's lines are in the reciprocal axes of the conventional cell, and run from Γ up to the wave that doubles the primitive cell. A point with * is interpolated, which is least sure for the lowest branches, and can make a real mode imaginary. At ζ = 0 the longitudinal modes have their shift for that direction.", "Wavevectors q are in the reciprocal axes of the conventional cell.", "The values leave out spin–orbit coupling.", "The remaining notes are on the crystal's structure and ground state.", "The gap in r²SCAN+rVV10 is typically 20 to 30% too narrow, by our tests.", "With spin–orbit coupling a gap in r²SCAN+rVV10 is usually too narrow, so it needn't be nearer the real one than the gap without."], "caution": "Some of these results are doubtful; see the notes after them.", "structure": {"cell": {"a": 7.491, "b": 7.601, "c": 9.634, "beta": 108.84}, "sites": [["Ba", "2e", 0.2176, 0.25, 0.0497], ["Ba", "2e", 0.2785, 0.25, 0.575], ["Si", "2e", 0.7911, 0.25, 0.2077], ["Te", "2e", 0.5924, 0.25, 0.3738], ["Te", "2e", 0.6257, 0.25, 0.9354], ["Te", "4f", 0.0093, 0.5076, 0.2702]], "relaxed_in": "r²SCAN+rVV10", "starting_structure": "a calculated one from the Materials Project"}, "values": {"has_imaginary_modes": null, "highest_frequency_cm-1": 371, "optical_frequencies_at_gamma_cm-1": [9, 28, 34, 39, 39, 50, 52, 53, 57, 61, 63, 64, 67, 70, 75, 79, 80, 81, 81, 83, 85, 90, 91, 92, 97, 98, 101, 113, 116, 126, 126, 159, 159, 346, 355, 357, 358, 361, 363], "highest_longitudinal_frequency_at_gamma_cm-1": 371, "frequencies_at_zone_boundary_cm-1": {"q = (1/2, 0, 1/2)": [12, 18, 27, 29, 33, 33, 36, 37, 41, 46, 53, 54, 54, 62, 65, 65, 76, 77, 79, 80, 85, 86, 89, 89, 90, 91, 95, 97, 99, 101, 115, 117, 122, 126, 159, 160, 348, 350, 359, 360, 366, 371], "q = (1/2, 0, 0)": [13, 19, 28, 29, 32, 38, 42, 46, 49, 49, 51, 53, 56, 61, 63, 64, 71, 72, 73, 78, 78, 80, 84, 89, 93, 95, 97, 97, 108, 110, 113, 115, 123, 127, 159, 161, 345, 355, 359, 359, 364, 370], "q = (0, 0, 1/2)": [20, 30, 32, 32, 33, 34, 40, 40, 44, 47, 49, 56, 56, 57, 63, 69, 72, 76, 76, 77, 80, 83, 87, 87, 89, 91, 92, 100, 101, 104, 116, 122, 124, 127, 159, 160, 349, 355, 357, 359, 360, 370], "q = (1/2, 1/2, 0)": [25, 25, 34, 34, 35, 35, 44, 44, 53, 53, 53, 53, 59, 59, 65, 65, 69, 69, 80, 80, 89, 89, 96, 96, 98, 98, 102, 102, 109, 109, 112, 112, 114, 114, 156, 156, 348, 348, 356, 356, 363, 363], "q = (0, 1/2, 0)": [26, 26, 32, 32, 36, 36, 42, 42, 52, 52, 55, 55, 61, 61, 66, 66, 73, 73, 81, 81, 84, 84, 90, 90, 97, 97, 102, 102, 106, 106, 112, 112, 117, 117, 156, 156, 348, 348, 353, 353, 363, 363], "q = (1/2, 1/2, 1/2)": [31, 31, 34, 34, 36, 36, 43, 43, 46, 46, 51, 51, 60, 60, 70, 70, 76, 76, 81, 81, 87, 87, 95, 95, 97, 97, 100, 100, 108, 108, 110, 110, 113, 113, 156, 156, 348, 348, 356, 356, 362, 362], "q = (0, 1/2, 1/2)": [31, 31, 34, 34, 35, 35, 40, 40, 48, 48, 56, 56, 59, 59, 69, 69, 76, 76, 85, 85, 85, 85, 91, 91, 97, 97, 101, 101, 105, 105, 112, 112, 115, 115, 156, 156, 347, 347, 353, 353, 365, 365]}, "dispersion_cm-1": {"(ζ, 0, 0)": {"ζ = 0": [0, 0, 0, 9, 28, 34, 39, 39, 50, 52, 53, 58, 61, 63, 64, 67, 70, 75, 79, 80, 81, 83, 85, 89, 91, 92, 97, 98, 100, 101, 113, 117, 126, 130, 159, 162, 346, 355, 357, 358, 361, 370], "ζ = 1/4*": [10, 14, 24, 26, 27, 36, 39, 41, 48, 51, 51, 54, 57, 61, 62, 66, 71, 75, 78, 79, 80, 83, 84, 87, 92, 95, 97, 97, 104, 105, 113, 116, 125, 128, 159, 162, 346, 355, 358, 358, 362, 370], "ζ = 1/2": [13, 19, 28, 29, 32, 38, 42, 46, 49, 49, 51, 53, 56, 61, 63, 64, 71, 72, 73, 78, 78, 80, 84, 89, 93, 95, 97, 97, 108, 110, 113, 115, 123, 127, 159, 161, 345, 355, 359, 359, 364, 370]}, "(0, ζ, 0)": {"ζ = 0": [0, 0, 0, 28, 34, 35, 39, 41, 50, 52, 53, 57, 61, 63, 64, 67, 70, 75, 79, 80, 81, 81, 83, 85, 90, 92, 97, 98, 101, 106, 113, 116, 126, 126, 159, 159, 346, 355, 357, 361, 363, 365], "ζ = 1/4*": [12, 19, 27, 31, 34, 36, 42, 42, 51, 53, 54, 57, 57, 63, 66, 67, 71, 77, 79, 81, 83, 86, 87, 88, 89, 93, 99, 101, 102, 107, 111, 115, 123, 123, 158, 158, 346, 352, 356, 357, 362, 364], "ζ = 1/2": [26, 26, 32, 32, 36, 36, 42, 42, 52, 52, 55, 55, 61, 61, 66, 66, 73, 73, 81, 81, 84, 84, 90, 90, 97, 97, 102, 102, 106, 106, 112, 112, 117, 117, 156, 156, 348, 348, 353, 353, 363, 363]}, "(0, 0, ζ)": {"ζ = 0": [0, 0, 0, 9, 28, 34, 39, 39, 50, 52, 53, 58, 61, 63, 65, 67, 70, 75, 79, 80, 81, 82, 83, 85, 91, 91, 94, 97, 101, 110, 113, 119, 126, 130, 159, 159, 346, 357, 358, 361, 361, 370], "ζ = 1/4*": [14, 17, 18, 27, 32, 36, 40, 40, 46, 48, 51, 56, 58, 61, 63, 68, 72, 75, 78, 79, 82, 84, 84, 85, 91, 91, 96, 96, 102, 104, 116, 120, 126, 129, 159, 159, 347, 356, 359, 359, 361, 370], "ζ = 1/2": [20, 30, 32, 32, 33, 34, 40, 40, 44, 47, 49, 56, 56, 57, 63, 69, 72, 76, 76, 77, 80, 83, 87, 87, 89, 91, 92, 100, 101, 104, 116, 122, 124, 127, 159, 160, 349, 355, 357, 359, 360, 370]}}, "density_of_states": {"bin_width_cm-1": 20, "percent_of_modes": [2, 14, 16, 14, 19, 12, 3, 4, 0, 0, 0, 0, 0, 0, 0, 0, 0, 9, 5]}, "mean_frequency_cm-1": 116, "mean_frequency_by_element_cm-1": {"Ba": 71, "Si": 324, "Te": 87}, "debye_temperature_of_the_mean_frequency_K": 223, "widest_gap_cm-1": 183, "branch_groups": [{"branches": 34, "range_cm-1": [0, 131], "kinetic_energy_percent": {"Te": 63, "Ba": 35}}, {"branches": 2, "range_cm-1": [156, 162], "kinetic_energy_percent": {"Te": 99}}, {"branches": 6, "range_cm-1": [345, 371], "kinetic_energy_percent": {"Si": 89, "Te": 11}}], "zero_point_energy_meV_per_atom": 21.6, "vibrational_free_energy_meV_per_atom": {"50 K": 19, "100 K": 10, "200 K": -22, "298 K": -66, "600 K": -245, "1000 K": -541}, "vibrational_entropy_J_per_K_mol_atoms": {"50 K": 11.4, "100 K": 23.3, "200 K": 38.2, "298 K": 47.5, "600 K": 64.6, "1000 K": 77.2}, "isochoric_heat_capacity_J_per_K_mol_atoms": {"50 K": 14.4, "100 K": 19.6, "200 K": 22.9, "298 K": 23.9, "600 K": 24.7, "1000 K": 24.8}, "isochoric_specific_heat_at_298_K_J_per_g_K": 0.206, "mean_on_site_force_constant_N_per_m": {"Ba": 48, "Si": 188, "Te": 83}, "rms_displacement_along_one_axis_at_298_K_Å": null, "rms_displacement_along_one_axis_at_0_K_Å": null, "rms_displacement_by_axis_at_298_K_Å": null}, "ground_state": {"method": "r²SCAN+rVV10", "program": "dft", "energy_above_hull_meV_per_atom": 3, "magnetic_order": "none"}, "notes_on_the_results": {"notes": ["The zone's boundary is listed only where a wave doubles the cell. The softest mode there has 66% of its kinetic energy on Te and 31% on Ba. Te moves furthest.", "A mode at Γ or on the zone's boundary is too soft, beside the calculation's noise, to be sure of its frequency or that it's real, so the displacements are unsettled and may be far off, and the sums at 50 to 200 K are less sure than the rest.", "The remaining notes are on the crystal's structure and ground state.", "Learned potentials relaxed some other structures of this formula and put them higher, and DFT didn't calculate them, so one may still be lower."]}, "run_times": {"this_property": ["r²SCAN+rVV10 single point (14 atoms, 48 k-points): 30 s on 4 vCPUs (AMD EPYC).", "r²SCAN+rVV10 single point, 109 runs: from 13 s (14 atoms, 48 k-points) to 47 s (28 atoms, 24 k-points) on 16 vCPUs, summing to 50 min.", "r²SCAN DFPT permittivity and Born charges with their ground state (14 atoms, 54 k-points, further k-points of its own for the field's response): 2.3 min on 16 vCPUs (AMD EPYC).", "phonopy, phonon spectrum and thermal properties from given force constants (14 atoms): 3 s on 4 vCPUs (AMD EPYC).", "phonopy, phonon density of states from given force constants (14 atoms): 2 s on 4 vCPUs (AMD EPYC).", "phonopy, phonon dispersion from given force constants (14 atoms): 2 s on 4 vCPUs (AMD EPYC).", "Together these used 14 vCPU-hours."]}}